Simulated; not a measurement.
{"formula": "CaIn2As", "space_group": "Amm2", "property": "Bader charges", "method": {"name": "r²SCAN+rVV10, with Bader's analysis of the density", "program": "our DFT code", "known_error": "In our tests on over 100 crystals, our DFT code's and VASP's mean charges of an element differed by 0.01 e in the median, and by about 0.3 e at most, in perchlorates, where our DFT code's match a calculation with all the electrons."}, "notes": ["A Bader charge is not an oxidation state: in a salt it's usually smaller, and in an alloy it also counts how the atoms share the space.", "Our own script averages the atoms' charges, and gives any maximum of the density on a bond between two like atoms of a non-metal or metalloid to those atoms.", "Electrons between the atoms, as in an electride, count as an atom's unless the density has a maximum there."], "values": {"mean_charges_e": {"Ca": 1.41, "In": 0.01, "As": -1.42}, "mean_basin_volumes_Å3": {"Ca": 14.7, "In": 27.8, "As": 32.5}}, "structure": {"cell": {"a": 3.936, "b": 4.387, "c": 11.919}, "sites": [["Ca", "2a", 0, 0, 0], ["In", "2a", 0, 0, 0.2772], ["In", "2b", 0.5, 0, 0.6918], ["As", "2b", 0.5, 0, 0.457]], "relaxed_in": "r²SCAN+rVV10", "starting_structure": "a calculated one from the Alexandria database"}, "ground_state": {"method": "r²SCAN+rVV10", "program": "our DFT code", "energy_above_hull_meV_per_atom": 113, "magnetic_order": "none"}, "run_times": {"this_property": ["Our DFT code, r²SCAN+rVV10 single point with Bader charges (4 atoms, 2,080 k-points): 38 s on 16 vCPUs (Intel Xeon)."]}}